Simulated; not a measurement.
{"material": "amorphous Hf₅₀La₃₉Si₁₁ oxynitride with 26% N", "nominal_atomic_percent": {"Hf": 19.25, "La": 15.02, "N": 15.99, "O": 45.51, "Si": 4.24}, "how_its_cells_were_made": "The learned potential PET-MAD-S 1.6 cooled 6 melts of about 100 atoms (starting temperature 4200 to 4500 K) at 97 to 280 K/ps, with its pressure corrected to DFT's, to 45% of their starting temperature, and then to 300 K in a few ps. VASP, in r²SCAN+rVV10 without spin, then relaxed each glass's atoms and volume at 0 K. Springs kept the hot anions from pairing. So fast a quench leaves more disorder than a real glass has, and the composition may really crystallise or unmix.", "cells": 6, "density": {"method": "The volume that VASP's r²SCAN+rVV10 gave after the learned potential's quench.", "known_error": "It was 4% from the measured density (root mean square) in 45 oxide glasses and dense films.", "g_per_cm3": 7.57}, "thermal_conductivity": {"method": "Calculated by the harmonic theory of Allen and Feldman, in r²SCAN+rVV10 without spin, by our plane-wave PAW DFT code. That relaxed each cell's atoms again at its volume, to 0.003 eV/Å, and found its force constants by perturbation theory, at 500 eV and Γ. They were interpolated to 4×4×4 wavevectors, with the long-ranged forces of the Born charges. A mode's diffusivity sums its couplings to the others by the heat flux, and we gave that sum's delta function a Gaussian's standard deviation of 0.96 to 1.1 meV, which is four spacings of the lower half of the modes. The modes have Bose–Einstein statistics, and the structure is frozen at every temperature. Anharmonicity, the long free paths of sound waves, any electrons' heat and a film's interfaces are left out.", "known_error": "It usually reads low, and it failed its check on films. For about 55 bulk oxide glasses at room temperature, it gave a median 0.8 of the measured value, and 0.65 to 1.1 for eight in ten. About a quarter of those were measured as diffusivities, which we multiplied by our own heat capacities. For 19 oxide and nitride films the median was 0.8 too, but that range was 0.5 to 1.6, and it predicted the changes between one laboratory's films no better than assuming none. In–Zn and In–Ga–Zn oxides read 0.45 to 0.75, and no oxide of Hf or Zr could be checked. Other temperatures are nearly unchecked, and the cold values can be much lower still, as Si₃N₄'s was at 100 K.", "numerical_tests": "In tests on three to fourteen oxide cells each, other k-points, a higher cutoff or HSE06 moved the value at 300 K by under 2%. Twice the atoms moved Al₂O₃'s by 2%, and SiO₂'s by −1 ± 8%. VASP's force constants, with our own sum, agreed within 3% in two cells.", "cautions": ["Some of these results are doubtful; see the notes after them."], "at_300_k_w_per_m_k": 0.699, "its_standard_error_over_the_cells": 0.02, "by_cell_at_300_k_w_per_m_k": {"1": 0.654, "2": 0.746, "3": 0.691, "4": 0.661, "5": 0.711, "6": 0.729}, "thermal_diffusivity_at_300_k_mm2_per_s": 0.316, "by_temperature_w_per_m_k": {"100 K": 0.379, "150 K": 0.502, "200 K": 0.592, "250 K": 0.654, "300 K": 0.699, "400 K": 0.753, "500 K": 0.782, "600 K": 0.8}, "notes_on_the_results": {"cautions": ["In cell 3, some interpolated modes away from Γ are imaginary, and are left out."]}}, "minimum_thermal_conductivity": {"method": "Cahill and Pohl's formula, for comparison, with the speeds of sound from Voigt's averages of VASP's r²SCAN+rVV10 elastic constants. For those a learned potential proposed how the ions follow a strain.", "known_error": "For about 75 oxides and nitrides, the value at 300 K was a median 1.0 times the measured one, and 0.7 to 1.6 for eight in ten. Such cells' Young's moduli average about a fifth under the measured ones, so the speeds are probably a tenth low.", "longitudinal_and_transverse_speeds_km_per_s": [4.48, 2.32], "at_300_k_w_per_m_k": 0.79, "at_high_temperature_w_per_m_k": 0.85}, "thermodynamics": {"method": "Our harmonic sums over the same r²SCAN+rVV10 modes of our DFT code, at constant volume.", "known_error": "They weren't checked against measurements. They leave out anharmonicity, expansion, the glass transition and the configurational entropy.", "heat_capacity_j_per_g_k": {"100 K": 0.136, "150 K": 0.194, "200 K": 0.237, "250 K": 0.268, "300 K": 0.292, "400 K": 0.322, "500 K": 0.339, "600 K": 0.35}, "vibrational_entropy_at_300_k_j_per_k_and_mole_of_atoms": 22.3, "zero_point_energy_mev_per_atom": 64.6}, "vibrations": {"method": "Our sums over the same harmonic r²SCAN+rVV10 modes and Allen–Feldman diffusivities of our DFT code, with the cells pooled. A participation ratio is 1 where all atoms share a mode's energy equally.", "known_error": "They weren't checked against measurements. In four cells of various glasses, VASP's wavenumbers agreed within about 5 cm⁻¹ (root mean square). So small a cell describes the lowest band poorly, and overstates a localised mode's participation ratio.", "columns": ["per cent of the modes", "their mean diffusivity in mm²/s", "per cent of the conductivity at 300 K", "their mean participation ratio at Γ", "per cent of the infrared intensity at Γ, by the Born charges of every cell"], "by_wavenumber_per_cm": {"0 to 100": [13.0, 0.499, 26.3, 0.24, 1.5], "100 to 200": [21.5, 0.324, 27.5, 0.3, 7.5], "200 to 300": [15.0, 0.231, 12.6, 0.32, 19.7], "300 to 400": [13.2, 0.292, 12.6, 0.29, 23.9], "400 to 500": [12.0, 0.293, 10.0, 0.27, 15.2], "500 to 600": [10.6, 0.293, 7.4, 0.27, 14.0], "600 to 700": [5.8, 0.243, 2.8, 0.19, 4.9], "700 to 800": [3.6, 0.093, 0.5, 0.09, 3.7], "800 to 900": [3.1, 0.069, 0.2, 0.06, 4.9], "900 to 1000": [1.8, 0.067, 0.1, 0.04, 4.0], "1000 to 1100": [0.4, 0.027, 0.0, 0.02, 0.8]}}, "dielectric_response": {"method": "Perturbation theory in r²SCAN+rVV10 by our DFT code, on a shifted 2×2×2 mesh, with the ions' part from the harmonic modes at Γ. One soft mode can dominate that part in a cell, so these are medians over every cell.", "known_error": "These weren't themselves checked against measurements. In 356 oxide cells both constants were a median 2% above those of a method in VASP, whose static constant erred by about 25% against measured oxides. That one was 1.6 to 1.8 times too high for five of nine films with much La or Zr, and only 0.4 to 0.6 of the four highest measured constants, those of Nb₂O₅, SrTa₂O₆, LaLuO₃ and a bismuth borate.", "electronic_dielectric_constant": 4.77, "static_dielectric_constant": 23.3, "mean_born_charges_e": {"Hf": 4.58, "La": 4.18, "N": -3.04, "O": -2.57, "Si": 3.23}}, "notes_on_the_results": {"remarks": ["1 of the 6 melts showed Bragg peaks at first, and ended amorphous only when cooled again, faster."]}, "run_times": ["r²SCAN+rVV10 relaxation, perturbation theory with a field and Allen–Feldman sums in our DFT code, 6 runs (99 to 101 atoms): 735 to 1,036 s each on 16 vCPUs (AMD EPYC)."]}